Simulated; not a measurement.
{"property": "migration barrier of a dopant or an impurity", "host": "TiSi2", "host_structure": "C54", "guest": "He", "defect": "interstitial He", "definition": "The highest point of the lowest path that was found on which the guest can travel without end in at least one direction, counted from the defect's lowest form (a form is a relaxed local minimum). As for diffusion in equilibrium, the path needn't pass through that form, though a guest that starts there has to get out of it first. The guest may take a host atom's site while that atom stays beside it (within 3.3 Å for the lowest form, unless the path has a lower one, and about 4.7 Å on the way). It leaves out the energy to form the defect, and any trapping at others.", "method": "Plane-wave PAW DFT in our DFT code, on the host's r²SCAN lattice, with the supercell fixed and all atoms free. Forms were relaxed from many starts and joined by climbing-image elastic bands, in r²SCAN at 420 eV, in 96 sites with 2×2×2 k-points. In all it took 21 relaxations and 25 bands in r²SCAN. r²SCAN's barrier is from single points on the deciding structures, at 520 eV with 4×4×4 k-points. It has no spin polarisation. There is no zero-point, thermal, spin–orbit or added dispersion term.", "known_errors": "r²SCAN missed 13 measured barriers of H, C, N and O in elemental metals by 0.18 eV on average (at worst 0.60 too high). No compound was checked. The search can miss a lower form or path. A second one, with other random starts and twice the effort, moved 3 of 97 barriers by over 0.1 eV. VASP, on the same structures, came within 0.02 eV of 18 r²SCAN barriers of closed-shell defects in hosts with a gap, on average, and 0.11 at worst.", "migration_barrier_eV": {"r2SCAN": 0.27}, "r2SCAN_barrier_is_for_travel": "in all three dimensions", "directions": {"about": "These are r²SCAN's as relaxed, and those by extent count from form A. Directions and planes are in the conventional cell, and stand for their equivalents, which together may span more dimensions than one path does. All but the lowest had a lighter search, and so are upper bounds.", "r2SCAN_barriers_by_extent_of_travel_eV": {"in all three dimensions": 0.24}}, "path": {"about": "Structures and energies here are r²SCAN's as relaxed, before the final single points, and energies count from form A. A letter stands for all of a form's copies by symmetry, and a hop may be taken either way. Up to five of the lowest forms are listed, with those on the path. Other atoms than those named may lie well off their sites.", "forms": {"A": {"r2SCAN_energy_eV": 0.0, "is": "He between the sites. Nearest to the guest are 1 Ti at 1.74 Å and 1 Si at 2.07 Å."}, "B": {"r2SCAN_energy_eV": 0.04, "is": "He between the sites. Nearest to the guest are 1 Ti at 1.75 Å, 1 Ti at 2.01 Å and 1 Si at 2.02 Å."}}, "hops": [{"hop": 1, "between": ["A", "A"], "largest_moves": "He by 1.9 Å", "r2SCAN_energies_along_it_eV": [0.0, 0.06, 0.15, 0.24, 0.16, 0.05, 0.0], "is_the_highest": true}, {"hop": 2, "between": ["A", "A"], "largest_moves": "He by 1.5 Å", "r2SCAN_energies_along_it_eV": [0.0, 0.1, 0.2, 0.16, 0.05, 0.0]}], "a_sequence_of_hops_that_repeats": [1, 2], "at_the_highest_saddle": "Nearest to the guest are 2 Si at 2.07 Å and 2 Ti at 2.36 Å."}, "r2SCAN_as_relaxed_by_sites_in_the_supercell_eV": {"96": 0.24}, "structures": {"about": "The cells are the host's r²SCAN ones. The atoms are those within 4.5 Å of the guest, in Å from it, as r²SCAN relaxed them. The saddle needn't lie beside the lowest form.", "space_group": "Fddd (70)", "conventional_cell_ang": [[4.78, 0.0, 0.0], [0.0, 8.231, 0.0], [0.0, 0.0, 8.519]], "supercell_ang": [[0.0, 8.231, -8.519], [0.0, -8.231, -8.519], [-9.56, 8.231, 0.0]], "lowest_form": ["He 0.00 0.00 0.00", "Ti -1.56 0.75 -0.18", "Si 1.61 -1.13 -0.65", "Si -0.47 0.01 2.16", "Si 0.91 2.22 -0.20", "Si -1.54 -2.10 -0.23", "Ti -0.32 -1.36 -2.37", "Si -0.32 1.45 -2.33", "Si 2.02 1.40 1.90", "Ti 2.08 -1.35 1.91", "Si -0.31 -2.62 1.91", "Si 2.13 0.19 -2.47", "Ti 3.28 0.72 -0.21", "Ti -0.33 2.76 1.93", "Ti 0.86 -3.46 -0.20", "Si -2.71 -0.01 -2.32", "Ti -2.71 -1.35 1.93", "Si -2.76 1.47 1.94", "Si -1.52 3.51 -0.20", "Si -3.92 -0.62 -0.20", "Si 3.51 -2.23 -0.08", "Ti 2.07 2.81 -2.34", "Si 2.02 -2.81 -2.41", "Ti 0.88 0.73 4.09", "Si -3.95 2.06 -0.21", "Si -1.59 -0.67 4.14", "Si -2.72 -2.70 -2.33"], "highest_saddle": ["He 0.00 0.00 0.00", "Si -1.21 0.72 1.52", "Si 1.21 -0.72 -1.52", "Ti 1.84 -1.05 1.04", "Ti -1.84 1.05 -1.04", "Si 1.78 1.72 1.06", "Si -1.78 -1.72 -1.06", "Si 0.61 2.42 -1.07", "Si -0.61 -2.42 1.07", "Ti -0.60 3.12 1.05", "Ti 0.60 -3.12 -1.05", "Ti 3.02 1.03 -1.08", "Ti -3.02 -1.03 1.08", "Ti 0.60 1.03 3.21", "Ti -0.60 -1.03 -3.21", "Si 0.58 -1.71 3.17", "Si -0.58 1.71 -3.17", "Si -3.18 1.89 0.99", "Si 3.18 -1.89 -0.99", "Si -1.91 -0.51 3.35", "Si 1.91 0.51 -3.35", "Si 4.20 0.31 1.06", "Si -4.20 -0.31 -1.06", "Si -1.80 3.82 -1.07", "Si 1.80 -3.82 1.07", "Si 2.99 -0.32 3.19", "Si -2.99 0.32 -3.19", "Si -1.77 2.46 3.25", "Si 1.77 -2.46 -3.25"]}, "warnings_in_any_run_including_those_set_aside": {"cutoff_below_recommended": "The cutoff of 520 eV is below the recommended 700 eV."}, "run_times": ["a stretch of the search, which is many r²SCAN relaxations and elastic bands, in our DFT code, 2 runs (97 atoms): 2,546 to 6,497 s each on 16 vCPUs (AMD EPYC).", "r²SCAN single point, at the higher cutoff and on the finer mesh, in our DFT code, 5 runs (97 atoms): 153 to 181 s each on 16 vCPUs (AMD EPYC)."]}